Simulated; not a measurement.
{"series": "Core levels of the products of the adsorption of O3 on the bare (100) faces of group IV", "what_changes": "the crystal", "about": "These values are gathered from the members' own records, and the series may have further members that aren't given here. A pair of members is compared in the methods that have both. The methods disagree on it if two put it in opposite orders, each by more than any stated margin, and it's otherwise too close to tell if one is within that margin. Signs are counted likewise. A percentage is null where the mean size is within the margin. Agreement between methods doesn't show that they're right.", "quantities": [{"quantity": "O 1s binding energy from the clean face's vacuum level, in eV", "methods_and_checks": ["Plane-wave PAW DFT in VASP 6.6.1, as the difference of total energies with and without a core hole, corrected on a surface for the hole's periodic images. Each functional takes the same structure, which r²SCAN+rVV10 in our DFT code relaxed, mostly from a learned potential's proposal. Each element's binding energies are tied to one measured line, so the functionals' agreement on their size shows little, and it's their changes between members that test them. The runs have a frozen core, and on our test molecules r²SCAN's 2p shifts of Al, Si, P and S were on average 6 to 7% larger than all-electron PySCF's, by up to 0.6 eV, and some metals' were off by as large a share or more. A small shift whose initial- and final-state parts nearly cancel can be off by a larger one. A member with unlike atoms of an element gives the sort that its note names. Unless the quantity names an element, that atom can be of another element from one member to the next, as the one that binds comes first. Outside metals each face has its own zero, its vacuum level, so a change of binding energy between faces includes that of their potentials, and spectra wouldn't show it as it stands. Members can differ in their site and coverage, and their own records have the known errors."], "members": [{"member": "bare Si₀.₅Ge₀.₅(100), with buckled dimers (p(2×2))", "note": "1s of O, bonded to 2 Si of the surface", "r²SCAN": 536.09, "HSE06": 535.94, "PBEsol": 536.06}, {"member": "bare Ge(100), with buckled dimers (p(2×2))", "note": "1s of O, bonded to 3 Ge of the surface", "r²SCAN": 535.75, "HSE06": 535.68, "PBEsol": 535.79}], "agreement": {"margin": 0.1, "all methods": {"on_each_member's_sign": {"agree": 2, "disagree": 0}, "on_each_pair's_order": {"agree": 1, "disagree": 0}}, "HSE06 against r²SCAN": {"on_each_member's_sign": {"agree": 2, "disagree": 0}, "on_each_pair's_order": {"agree": 1, "disagree": 0}, "mean_difference": -0.11, "mean_absolute_difference_as_percent_of_the_mean_size": 0.0, "mean_absolute_difference_in_changes_between_members_as_percent_of_their_mean_size": 23.5}, "PBEsol against r²SCAN": {"on_each_member's_sign": {"agree": 2, "disagree": 0}, "on_each_pair's_order": {"agree": 1, "disagree": 0}, "mean_difference": 0.005, "mean_absolute_difference_as_percent_of_the_mean_size": 0.0, "mean_absolute_difference_in_changes_between_members_as_percent_of_their_mean_size": 20.6}}}, {"quantity": "shift from free O3's O bonded to O, in eV", "methods_and_checks": ["Plane-wave PAW DFT in VASP 6.6.1, as the difference of total energies with and without a core hole, corrected on a surface for the hole's periodic images. Each functional takes the same structure, which r²SCAN+rVV10 in our DFT code relaxed, mostly from a learned potential's proposal. Each element's binding energies are tied to one measured line, so the functionals' agreement on their size shows little, and it's their changes between members that test them. The runs have a frozen core, and on our test molecules r²SCAN's 2p shifts of Al, Si, P and S were on average 6 to 7% larger than all-electron PySCF's, by up to 0.6 eV, and some metals' were off by as large a share or more. A small shift whose initial- and final-state parts nearly cancel can be off by a larger one. A member with unlike atoms of an element gives the sort that its note names. Unless the quantity names an element, that atom can be of another element from one member to the next, as the one that binds comes first. Outside metals each face has its own zero, its vacuum level, so a change of binding energy between faces includes that of their potentials, and spectra wouldn't show it as it stands. Members can differ in their site and coverage, and their own records have the known errors."], "members": [{"member": "bare Si₀.₅Ge₀.₅(100), with buckled dimers (p(2×2))", "note": "1s of O, bonded to 2 Si of the surface; counted from free O3's O bonded to O", "r²SCAN": -5.66, "HSE06": -5.82, "PBEsol": -5.72}, {"member": "bare Ge(100), with buckled dimers (p(2×2))", "note": "1s of O, bonded to 3 Ge of the surface; counted from free O3's O bonded to O", "r²SCAN": -5.99, "HSE06": -6.08, "PBEsol": -5.98}], "agreement": {"margin": 0.1, "all methods": {"on_each_member's_sign": {"agree": 2, "disagree": 0}, "on_each_pair's_order": {"agree": 1, "disagree": 0}}, "HSE06 against r²SCAN": {"on_each_member's_sign": {"agree": 2, "disagree": 0}, "on_each_pair's_order": {"agree": 1, "disagree": 0}, "mean_difference": -0.125, "mean_absolute_difference_as_percent_of_the_mean_size": 2.1, "mean_absolute_difference_in_changes_between_members_as_percent_of_their_mean_size": 21.2}, "PBEsol against r²SCAN": {"on_each_member's_sign": {"agree": 2, "disagree": 0}, "on_each_pair's_order": {"agree": 1, "disagree": 0}, "mean_difference": -0.025, "mean_absolute_difference_as_percent_of_the_mean_size": 0.6, "mean_absolute_difference_in_changes_between_members_as_percent_of_their_mean_size": 21.2}}}, {"quantity": "shift from the substrate's own line, of a surface atom that the species has changed, in eV", "methods_and_checks": ["Plane-wave PAW DFT in VASP 6.6.1, as the difference of total energies with and without a core hole, corrected on a surface for the hole's periodic images. Each functional takes the same structure, which r²SCAN+rVV10 in our DFT code relaxed, mostly from a learned potential's proposal. Each element's binding energies are tied to one measured line, so the functionals' agreement on their size shows little, and it's their changes between members that test them. The runs have a frozen core, and on our test molecules r²SCAN's 2p shifts of Al, Si, P and S were on average 6 to 7% larger than all-electron PySCF's, by up to 0.6 eV, and some metals' were off by as large a share or more. A small shift whose initial- and final-state parts nearly cancel can be off by a larger one. A member with unlike atoms of an element gives the sort that its note names. Unless the quantity names an element, that atom can be of another element from one member to the next, as the one that binds comes first. Outside metals each face has its own zero, its vacuum level, so a change of binding energy between faces includes that of their potentials, and spectra wouldn't show it as it stands. Members can differ in their site and coverage, and their own records have the known errors."], "members": [{"member": "bare Si₀.₅Ge₀.₅(100), with buckled dimers (p(2×2))", "note": "2p3/2 of surface Si bonded to Si and Ge, and to 2 O of the species", "r²SCAN": 1.39, "HSE06": 1.36, "PBEsol": 1.22}, {"member": "bare Ge(100), with buckled dimers (p(2×2))", "note": "3d5/2 of surface Ge bonded to 2 Ge, and to 2 O of the species", "r²SCAN": 0.8, "HSE06": 0.85, "PBEsol": 0.72}], "agreement": {"margin": 0.1, "all methods": {"on_each_member's_sign": {"agree": 2, "disagree": 0}, "on_each_pair's_order": {"agree": 1, "disagree": 0}}, "HSE06 against r²SCAN": {"on_each_member's_sign": {"agree": 2, "disagree": 0}, "on_each_pair's_order": {"agree": 1, "disagree": 0}, "mean_difference": 0.01, "mean_absolute_difference_as_percent_of_the_mean_size": 3.7, "mean_absolute_difference_in_changes_between_members_as_percent_of_their_mean_size": 13.6}, "PBEsol against r²SCAN": {"on_each_member's_sign": {"agree": 2, "disagree": 0}, "on_each_pair's_order": {"agree": 1, "disagree": 0}, "mean_difference": -0.125, "mean_absolute_difference_as_percent_of_the_mean_size": 11.4, "mean_absolute_difference_in_changes_between_members_as_percent_of_their_mean_size": 15.3}}}]}